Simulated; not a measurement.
{"formula": "ZrIrPtCu", "space_group": "Pmmm", "property": "electric field gradients and quadrupole couplings", "method": {"name": "r²SCAN", "program": "dft", "known_error": "These runs use's own PAW data, which differ from the ground state's."}, "notes": ["The gradients are for atoms at rest. Vzz is the tensor's principal value of largest size. A coupling is the size of eQVzz/h, for the isotope's tabulated quadrupole moment Q (Stone, IAEA, INDC(NDS)-0833, 2021).", "Spin–orbit coupling is left out, which can move the gradients at and beside Ir and Pt. In our tests it moved some heavy elements' by next to nothing, and Bi's in Bi₂Se₃ by over half.", "We haven't compared a gradient at Pt with measurement, so the known error doesn't cover it."], "caution": "Some of these results are doubtful; see the notes after them.", "values": {"sites": {"Zr": {"Vzz_1e21_V_per_m2": -3.41, "asymmetry": 0.32, "isotope": "91Zr", "quadrupole_coupling_size_MHz": 14.5, "highest_NQR_line_MHz": 4.26}, "Ir": {"Vzz_1e21_V_per_m2": 18.9, "asymmetry": 0.72, "Vzz_axis": "along a", "isotope": "191Ir", "quadrupole_coupling_size_MHz": 373, "highest_NQR_line_MHz": 202}, "Pt": {"Vzz_1e21_V_per_m2": 21.8, "asymmetry": 0.05}, "Cu": {"Vzz_1e21_V_per_m2": -2.45, "asymmetry": 0.3, "isotope": "63Cu", "quadrupole_coupling_size_MHz": 13.1, "highest_NQR_line_MHz": 6.62}}}, "structure": {"cell": {"a": 3.737, "b": 3.974, "c": 4.122}, "sites": [["Zr", "1a", 0, 0, 0], ["Ir", "1f", 0.5, 0.5, 0], ["Pt", "1d", 0.5, 0, 0.5], ["Cu", "1g", 0, 0.5, 0.5]], "relaxed_in": "r²SCAN", "starting_structure": "a calculated one from the Alexandria database"}, "ground_state": {"method": "r²SCAN", "program": "dft", "energy_above_hull_meV_per_atom": 27, "magnetic_order": "none"}, "notes_on_the_results": {"notes": ["By Löwdin's projections in the DFT code, Ir's d orbitals hold 8.15 electrons, and dxy + dx²−y² − (dxz + dyz)/2 − dz² is −0.06, with z along the axis of Vzz. These counts move charge from anions to cations, so they compare only between sites with like neighbours, and to about 0.03 electron. A positive imbalance makes Vzz more positive, but uneven p orbitals, which aren't counted, often outweigh it.", "The gradient at Pt is what is left of large parts that cancel.", "The gradient at Ir is less sure than the known error says.", "At Zr, Pt and Cu, a coarser mesh of k-points may change the gradient by up to a quarter, or by 0.04 × 10²¹ V/m² where it is small."]}, "run_times": {"this_property": ["r²SCAN single point with electric field gradients (4 atoms, 15,960 k-points): 2.1 min on 4 vCPUs (Intel Xeon).", "r²SCAN single point with electric field gradients on a coarser k-mesh as a check (4 atoms, 6,240 k-points): 95 s on 4 vCPUs (Intel Xeon).", "r²SCAN single point (4 atoms, 3,432 k-points): 43 s on 4 vCPUs (AMD EPYC).", "Together these used 18 vCPU-minutes."]}}